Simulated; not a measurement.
{"material": "monolayer ZrS₂ on W(100)", "family": "contacts to monolayer semiconductors", "design": {"channel": "ZrS2", "contact": "W", "face": "(100)"}, "system": "monolayer ZrS₂ on W(100)", "channel": "ZrS₂", "contact": "W", "contact_structure": "bcc", "contact_face": "(100)", "method": "One unstrained sheet on a slab of the contact, relaxed in r²SCAN+rVV10 by our DFT code, with 0.1 eV of Gaussian smearing, from a structure that the learned potential PET-MAD had chosen and relaxed. The free sheet's HSE06 band edges, with spin–orbit shifts from r²SCAN in VASP, are placed by the electrostatic potential at the sheet's innermost atoms. The values are the cells' weighted mean.", "check_against_measurements": {"summary": "Against published spectra of 18 monolayers on clean conductors (such as those of Bruix et al.), hole barriers were 0.20 eV off (root mean square, and 0.64 at worst), and the change from one channel to another 0.13 eV off, while three monolayer transistors' electron barriers (Xing et al. and Liu et al.) were 0.16 to 0.63 eV under the calculated ones. The change from one contact to another is much less sure: in those spectra it was 0.23 eV off, no better than predicting no change (0.20), and in devices, mostly of thicker flakes that were calculated as one sheet, it was 0.34 eV off against 0.42, a gain that rests on one laboratory's series, with only 5 of 14 large calculated changes measured at half their size or more. One more measured contact gave no result, as its relaxation didn't settle. A later comparison, with one spectrum each of MoSSe, WSSe, PtTe₂, phosphorene, arsenene and PbI₂ (such as that of Sakano et al.), was worse: their hole barriers were 0.38 eV off (0.73 for phosphorene), and a change of channel 0.41 eV, against 0.73 for predicting none. Beyond those, only the dichalcogenides of Mo and W, PtSe₂, InSe and GaSe were compared. The other properties, the metallic compounds and most of the other contacts weren't.", "properties": {"electron barrier": {"bar": "missed, with an error of 0.23 eV in a change of contact in spectra, against 0.20 for predicting no change, though it met the bar in devices and, over all the spectra, for a change of channel", "least_change_taken_as_resolved": "0.45 eV"}, "hole barrier": {"bar": "missed, with an error of 0.23 eV in a change of contact in spectra, against 0.20 for predicting no change, though it met the bar in devices and, over all the spectra, for a change of channel", "least_change_taken_as_resolved": "0.45 eV"}}, "failed": {"a barrier's change between two contacts, against spectra": "an error in a change of 0.23 eV, against a bar of 0.40 and 0.20 for predicting no change, though it beat that against devices"}}, "limits": "This is an ideal, clean and static contact to an undoped sheet, unlike a metal that is evaporated straight onto one. The free sheet's edges are moved rigidly, which leaves out the contact's screening of the gap and the mixing of their states. Barriers read from transistors can be far lower. Only pure Fe, Co and Ni have spin, and no charge density wave is looked for, though a contact's free top layer can relax into one. The sheet can shift one thin slab's work function by up to about 0.3 eV.", "caution": "Some of these results are doubtful; see the notes after them.", "definitions": "The electron barrier is the sheet's conduction edge less the Fermi level, and the hole barrier the Fermi level less its valence edge. The spacing is between the two facing planes of atoms. The work of separation parts the two without letting either relax.", "free_sheet": {"structure": "1T", "lattice_A": [3.678, 3.678], "ionisation_energy_eV": 7.059, "electron_affinity_eV": 5.073}, "values": {"electron_barrier_eV": 0.563, "hole_barrier_eV": 1.423, "work_function_of_slab_underside_eV": 4.181, "vacuum_level_change_on_adding_sheet_eV": 1.133, "rigid_work_of_separation_J_per_m2": 3.161, "spacing_between_outer_planes_A": 1.599}, "cells": [{"contact_thickness": "6 planes", "contact_strains": [0.0181, 0.0076], "area_A2": 82.01, "weight": 0.5, "values": {"electron_barrier_eV": 0.548, "hole_barrier_eV": 1.439, "work_function_of_slab_underside_eV": 4.184, "vacuum_level_change_on_adding_sheet_eV": 1.109, "rigid_work_of_separation_J_per_m2": 3.178, "spacing_between_outer_planes_A": 1.594}, "largest_force_eV_per_A": 0.028, "structure_from_learned_potential": {"cell_A": [[-0.0, 6.371, 0.0], [-12.873, -3.185, 0.0], [0.0, 0.0, 26.376]], "symbols": ["Zr", "S", "S", "Zr", "S", "S", "Zr", "S", "S", "Zr", "S", "S", "Zr", "S", "S", "Zr", "S", "S", "Zr", "S", "S", "W", "W", "W", "W", "W", "W", "W", "W", "W", "W", "W", "W", "W", "W", "W", "W", "W", "W", "W", "W", "W", "W", "W", "W", "W", "W", "W", "W", "W", "W", "W", "W", "W", "W", "W", "W", "W", "W", "W", "W", "W", "W", "W", "W", "W", "W", "W", "W"], "positions_A": [[-11.056, 0.343, 17.848], [-11.04, 2.543, 19.301], [-9.302, 1.549, 16.436], [-7.33, 0.401, 17.819], [-7.362, 2.565, 19.246], [-5.55, 1.485, 16.298], [-9.243, 3.662, 17.902], [-9.185, 5.764, 19.298], [-7.316, 4.672, 16.301], [-3.629, 0.496, 17.895], [-3.676, 2.588, 19.301], [-1.791, 1.462, 16.11], [-5.524, 3.588, 17.808], [-5.492, 5.75, 19.246], [-3.55, 4.743, 16.437], [-0.002, 0.492, 17.953], [0.009, 2.577, 19.376], [1.808, 1.454, 16.116], [-1.802, 3.534, 17.855], [-1.83, 5.736, 19.302], [0.006, 4.752, 16.476], [0.003, 0.159, 14.741], [-3.198, 0.02, 14.636], [-6.479, -0.021, 14.63], [-9.716, -0.014, 14.653], [-0.003, 3.223, 14.642], [-3.16, 3.172, 14.658], [-6.395, 3.162, 14.633], [-9.667, 3.2, 14.637], [-1.626, 4.772, 13.177], [-4.877, 4.763, 13.153], [-8.105, -1.606, 13.136], [-11.289, -1.592, 13.119], [-1.582, 1.594, 13.118], [-4.764, 1.579, 13.135], [-7.993, 1.577, 13.149], [-11.242, 1.586, 13.176], [-3.218, 3.185, 11.52], [-6.437, 3.185, 11.52], [-9.655, 3.185, 11.52], [0.0, 6.371, 11.52], [-3.218, 0.0, 11.52], [-6.437, 0.0, 11.52], [-9.655, 0.0, 11.52], [0.0, 3.185, 11.52], [-4.828, 1.593, 10.023], [-8.046, 1.593, 10.023], [-11.264, 1.593, 10.023], [-1.609, 4.778, 10.023], [-4.828, 4.778, 10.023], [-8.046, -1.593, 10.023], [-11.264, -1.593, 10.023], [-1.609, 1.593, 10.023], [-6.437, 0.0, 8.354], [-9.655, 0.0, 8.354], [0.0, 3.185, 8.354], [-3.218, 3.185, 8.354], [-6.437, 3.185, 8.354], [-9.655, 3.185, 8.354], [0.0, 0.0, 8.354], [-3.218, 0.0, 8.354], [-8.046, -1.593, 7.0], [-11.264, -1.593, 7.0], [-1.609, 1.593, 7.0], [-4.828, 1.593, 7.0], [-8.046, 1.593, 7.0], [-11.264, 1.593, 7.0], [-1.609, 4.778, 7.0], [-4.828, 4.778, 7.0]]}, "structure_after_dft": {"cell_A": [[-0.0, 6.371, 0.0], [-12.873, -3.185, 0.0], [0.0, 0.0, 26.376]], "symbols": ["Zr", "S", "S", "Zr", "S", "S", "Zr", "S", "S", "Zr", "S", "S", "Zr", "S", "S", "Zr", "S", "S", "Zr", "S", "S", "W", "W", "W", "W", "W", "W", "W", "W", "W", "W", "W", "W", "W", "W", "W", "W", "W", "W", "W", "W", "W", "W", "W", "W", "W", "W", "W", "W", "W", "W", "W", "W", "W", "W", "W", "W", "W", "W", "W", "W", "W", "W", "W", "W", "W", "W", "W", "W"], "positions_A": [[-11.057, 0.338, 17.639], [-11.052, 2.625, 19.116], [-9.199, 1.554, 16.395], [-7.354, 0.427, 17.929], [-7.437, 2.637, 19.286], [-5.696, 1.564, 16.36], [-9.196, 3.718, 17.77], [-9.282, 5.786, 19.23], [-7.182, 4.747, 16.359], [-3.681, 0.536, 17.767], [-3.594, 2.6, 19.229], [-1.788, 1.504, 15.943], [-5.522, 3.611, 17.93], [-5.44, 5.822, 19.285], [-3.677, 4.738, 16.394], [-0.004, 0.57, 17.85], [-0.001, 2.656, 19.223], [1.785, 1.505, 15.944], [-1.819, 3.522, 17.636], [-1.826, 5.809, 19.115], [-0.0, 4.811, 16.401], [-0.0, 0.089, 14.649], [-3.223, -0.006, 14.628], [-6.467, 0.028, 14.648], [-9.707, 0.007, 14.667], [0.001, 3.082, 14.77], [-3.166, 3.191, 14.668], [-6.406, 3.213, 14.646], [-9.651, 3.181, 14.628], [-1.624, 4.762, 13.166], [-4.882, 4.776, 13.144], [-8.105, -1.593, 13.138], [-11.285, -1.601, 13.109], [-1.588, 1.584, 13.109], [-4.768, 1.592, 13.138], [-7.991, 1.591, 13.145], [-11.249, 1.577, 13.167], [-3.218, 3.185, 11.554], [-6.437, 3.185, 11.554], [-9.655, 3.185, 11.554], [0.0, 6.371, 11.554], [-3.218, 0.0, 11.554], [-6.437, 0.0, 11.554], [-9.655, 0.0, 11.554], [0.0, 3.185, 11.554], [-4.828, 1.593, 10.04], [-8.046, 1.593, 10.04], [-11.264, 1.593, 10.04], [-1.609, 4.778, 10.04], [-4.828, 4.778, 10.04], [-8.046, -1.593, 10.04], [-11.264, -1.593, 10.04], [-1.609, 1.593, 10.04], [-6.437, 0.0, 8.411], [-9.655, 0.0, 8.411], [0.0, 3.185, 8.411], [-3.218, 3.185, 8.411], [-6.437, 3.185, 8.411], [-9.655, 3.185, 8.411], [0.0, 0.0, 8.411], [-3.218, 0.0, 8.411], [-8.046, -1.593, 7.057], [-11.264, -1.593, 7.057], [-1.609, 1.593, 7.057], [-4.828, 1.593, 7.057], [-8.046, 1.593, 7.057], [-11.264, 1.593, 7.057], [-1.609, 4.778, 7.057], [-4.828, 4.778, 7.057]]}}, {"contact_thickness": "7 planes", "contact_strains": [0.0181, 0.0076], "area_A2": 82.01, "weight": 0.5, "values": {"electron_barrier_eV": 0.578, "hole_barrier_eV": 1.408, "work_function_of_slab_underside_eV": 4.178, "vacuum_level_change_on_adding_sheet_eV": 1.158, "rigid_work_of_separation_J_per_m2": 3.144, "spacing_between_outer_planes_A": 1.604}, "largest_force_eV_per_A": 0.034, "structure_from_learned_potential": {"cell_A": [[-0.0, 6.371, 0.0], [-12.873, -3.185, 0.0], [0.0, 0.0, 27.977]], "symbols": ["Zr", "S", "S", "Zr", "S", "S", "Zr", "S", "S", "Zr", "S", "S", "Zr", "S", "S", "Zr", "S", "S", "Zr", "S", "S", "W", "W", "W", "W", "W", "W", "W", "W", "W", "W", "W", "W", "W", "W", "W", "W", "W", "W", "W", "W", "W", "W", "W", "W", "W", "W", "W", "W", "W", "W", "W", "W", "W", "W", "W", "W", "W", "W", "W", "W", "W", "W", "W", "W", "W", "W", "W", "W", "W", "W", "W", "W", "W", "W", "W", "W"], "positions_A": [[-11.096, 0.346, 19.444], [-11.052, 2.549, 20.9], [-9.394, 1.574, 18.003], [-7.36, 0.424, 19.236], [-7.348, 2.561, 20.716], [-5.465, 1.463, 17.787], [-9.262, 3.681, 19.49], [-9.163, 5.796, 20.828], [-7.467, 4.64, 17.765], [-3.644, 0.501, 19.473], [-3.743, 2.616, 20.811], [-1.781, 1.47, 17.68], [-5.554, 3.619, 19.228], [-5.553, 5.749, 20.71], [-3.507, 4.76, 17.994], [-0.019, 0.483, 19.554], [-0.017, 2.576, 20.977], [1.76, 1.472, 17.682], [-1.804, 3.532, 19.432], [-1.858, 5.736, 20.892], [-0.007, 4.765, 18.048], [0.001, 0.18, 16.326], [-3.204, 0.044, 16.212], [-6.489, -0.05, 16.219], [-9.717, -0.011, 16.233], [0.005, 3.208, 16.234], [-3.158, 3.167, 16.237], [-6.392, 3.137, 16.215], [-9.663, 3.241, 16.225], [-1.626, 4.774, 14.735], [-4.873, 4.76, 14.704], [-8.101, -1.606, 14.676], [-11.284, -1.59, 14.67], [-1.58, 1.596, 14.669], [-4.766, 1.58, 14.678], [-8.0, 1.573, 14.703], [-11.245, 1.589, 14.736], [-3.218, 3.185, 13.118], [-6.437, 3.185, 13.118], [-9.655, 3.185, 13.118], [0.0, 6.371, 13.118], [-3.218, 0.0, 13.118], [-6.437, 0.0, 13.118], [-9.655, 0.0, 13.118], [0.0, 3.185, 13.118], [-4.828, 1.593, 11.543], [-8.046, 1.593, 11.543], [-11.264, 1.593, 11.543], [-1.609, 4.778, 11.543], [-4.828, 4.778, 11.543], [-8.046, -1.593, 11.543], [-11.264, -1.593, 11.543], [-1.609, 1.593, 11.543], [-6.437, 0.0, 10.013], [-9.655, 0.0, 10.013], [0.0, 3.185, 10.013], [-3.218, 3.185, 10.013], [-6.437, 3.185, 10.013], [-9.655, 3.185, 10.013], [0.0, 0.0, 10.013], [-3.218, 0.0, 10.013], [-8.046, -1.593, 8.363], [-11.264, -1.593, 8.363], [-1.609, 1.593, 8.363], [-4.828, 1.593, 8.363], [-8.046, 1.593, 8.363], [-11.264, 1.593, 8.363], [-1.609, 4.778, 8.363], [-4.828, 4.778, 8.363], [-9.655, 3.185, 7.0], [0.0, 6.371, 7.0], [-3.218, 0.0, 7.0], [-6.437, 0.0, 7.0], [-9.655, 0.0, 7.0], [0.0, 3.185, 7.0], [-3.218, 3.185, 7.0], [-6.437, 3.185, 7.0]]}, "structure_after_dft": {"cell_A": [[-0.0, 6.371, 0.0], [-12.873, -3.185, 0.0], [0.0, 0.0, 27.977]], "symbols": ["Zr", "S", "S", "Zr", "S", "S", "Zr", "S", "S", "Zr", "S", "S", "Zr", "S", "S", "Zr", "S", "S", "Zr", "S", "S", "W", "W", "W", "W", "W", "W", "W", "W", "W", "W", "W", "W", "W", "W", "W", "W", "W", "W", "W", "W", "W", "W", "W", "W", "W", "W", "W", "W", "W", "W", "W", "W", "W", "W", "W", "W", "W", "W", "W", "W", "W", "W", "W", "W", "W", "W", "W", "W", "W", "W", "W", "W", "W", "W", "W", "W"], "positions_A": [[-11.07, 0.316, 19.214], [-11.024, 2.58, 20.714], [-9.232, 1.539, 17.958], [-7.372, 0.422, 19.464], [-7.405, 2.596, 20.848], [-5.678, 1.539, 17.913], [-9.152, 3.691, 19.346], [-9.276, 5.749, 20.793], [-7.189, 4.728, 17.915], [-3.72, 0.5, 19.354], [-3.594, 2.562, 20.795], [-1.776, 1.479, 17.536], [-5.499, 3.603, 19.466], [-5.469, 5.78, 20.85], [-3.643, 4.726, 17.958], [0.003, 0.488, 19.492], [-0.0, 2.605, 20.81], [1.774, 1.479, 17.535], [-1.805, 3.503, 19.212], [-1.846, 5.764, 20.715], [0.001, 4.803, 17.955], [-0.0, 0.098, 16.204], [-3.222, -0.0, 16.191], [-6.464, 0.014, 16.203], [-9.72, -0.007, 16.22], [-0.001, 3.056, 16.333], [-3.153, 3.184, 16.218], [-6.408, 3.199, 16.206], [-9.652, 3.182, 16.189], [-1.623, 4.762, 14.712], [-4.88, 4.774, 14.691], [-8.105, -1.594, 14.678], [-11.285, -1.601, 14.642], [-1.59, 1.585, 14.642], [-4.769, 1.592, 14.678], [-7.993, 1.589, 14.692], [-11.25, 1.576, 14.712], [-3.218, 3.185, 13.115], [-6.437, 3.185, 13.115], [-9.655, 3.185, 13.115], [0.0, 6.371, 13.115], [-3.218, 0.0, 13.115], [-6.437, 0.0, 13.115], [-9.655, 0.0, 13.115], [0.0, 3.185, 13.115], [-4.828, 1.593, 11.564], [-8.046, 1.593, 11.564], [-11.264, 1.593, 11.564], [-1.609, 4.778, 11.564], [-4.828, 4.778, 11.564], [-8.046, -1.593, 11.564], [-11.264, -1.593, 11.564], [-1.609, 1.593, 11.564], [-6.437, 0.0, 10.015], [-9.655, 0.0, 10.015], [0.0, 3.185, 10.015], [-3.218, 3.185, 10.015], [-6.437, 3.185, 10.015], [-9.655, 3.185, 10.015], [0.0, 0.0, 10.015], [-3.218, 0.0, 10.015], [-8.046, -1.593, 8.406], [-11.264, -1.593, 8.406], [-1.609, 1.593, 8.406], [-4.828, 1.593, 8.406], [-8.046, 1.593, 8.406], [-11.264, 1.593, 8.406], [-1.609, 4.778, 8.406], [-4.828, 4.778, 8.406], [-9.655, 3.185, 7.047], [0.0, 6.371, 7.047], [-3.218, 0.0, 7.047], [-6.437, 0.0, 7.047], [-9.655, 0.0, 7.047], [0.0, 3.185, 7.047], [-3.218, 3.185, 7.047], [-6.437, 3.185, 7.047]]}}], "notes_on_the_results": {"notes": ["a bond in the sheet has changed by over 10%, so the barriers only say where the free sheet's edges would lie"]}, "run_times": ["starting structure from the learned potential PET-MAD, 2 runs (69 to 77 atoms): 42 to 54 s each on 16 vCPUs (Intel Xeon).", "r²SCAN+rVV10 relaxation in our DFT code, 2 runs (69 to 77 atoms): 597 to 870 s each on 16 vCPUs (AMD EPYC).", "r²SCAN+rVV10 single point in our DFT code, 2 runs (69 to 77 atoms): 106 to 119 s each on 60 vCPUs (AMD EPYC, Intel Xeon).", "r²SCAN+rVV10 single points on the whole and its two parts in our DFT code, 2 runs (69 to 77 atoms): 158 to 197 s each on 16 vCPUs (AMD EPYC)."]}